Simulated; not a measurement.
{"material": "amorphous Si₇₁La₂₁B₈ oxynitride with 67% N", "nominal_atomic_percent": {"B": 3.35, "La": 8.79, "N": 38.96, "O": 19.19, "Si": 29.71}, "how_its_cells_were_made": "The learned potential PET-MAD-S 1.6 cooled 6 melts of about 99 atoms (starting temperature 3900 to 4300 K) at 110 to 120 K/ps, with its pressure corrected to DFT's, to 45% of their starting temperature, and then to 300 K in a few ps. VASP, in r²SCAN+rVV10 without spin, then relaxed each glass's atoms and volume at 0 K. Springs kept the hot anions from pairing. So fast a quench leaves more disorder than a real glass has, and the composition may really crystallise or unmix.", "cell": "Number 2 of 6. One cell's values scatter about the glass's.", "atoms_in_the_cell": {"B": 4, "La": 8, "N": 38, "O": 19, "Si": 29}, "structure": {"method": "A learned potential's quench, last relaxed in r²SCAN+rVV10 by our DFT code.", "cubic_cell_side_angstrom": 10.684, "positions_angstrom": {"B": [[8.52, 3.59, 4.76], [0.74, 8.11, 3.19], [8.43, 3.66, 7.39], [5.35, 2.18, 6.69]], "La": [[1.4, 5.56, 1.63], [10.31, 1.84, 9.83], [7.08, 7.5, 4.89], [7.77, 0.48, 5.88], [10.36, 5.36, 8.48], [1.98, 9.92, 6.45], [3.11, 6.24, 5.43], [0.8, 2.84, 6.05]], "N": [[3.09, 3.17, 1.05], [7.9, 1.95, 9.85], [7.72, 3.92, 3.55], [7.55, 4.75, 0.63], [0.8, 6.95, 10.11], [1.16, 6.87, 3.8], [2.18, 0.79, 2.24], [3.29, 3.03, 8.89], [5.57, 3.18, 10.18], [3.32, 2.81, 3.96], [7.26, 9.96, 8.84], [4.84, 0.98, 1.2], [3.81, 9.27, 1.22], [0.65, 8.98, 8.2], [5.25, 5.55, 9.02], [9.46, 8.82, 10.25], [9.67, 2.79, 4.55], [4.09, 0.03, 3.93], [5.32, 3.58, 7.18], [3.03, 5.47, 10.32], [5.47, 3.32, 2.44], [7.43, 7.04, 9.59], [9.71, 3.11, 7.69], [6.6, 6.18, 6.76], [7.76, 4.42, 8.57], [8.02, 7.33, 1.68], [5.77, 2.07, 5.09], [0.79, 3.88, 10.08], [7.84, 3.82, 6.05], [9.28, 2.73, 1.52], [5.2, 5.01, 4.79], [10.19, 0.64, 2.94], [3.51, 7.87, 9.58], [9.12, 6.51, 4.35], [10.36, 8.02, 2.2], [5.18, 8.17, 3.43], [5.43, 6.89, 0.82], [3.92, 1.44, 6.63]], "O": [[3.64, 8.51, 5.59], [1.32, 9.28, 3.62], [6.26, 1.36, 7.61], [6.02, 9.58, 5.57], [8.28, 10.05, 1.53], [9.69, 5.27, 2.09], [8.37, 9.62, 4.14], [3.46, 0.04, 9.16], [1.38, 0.83, 4.87], [1.51, 1.26, 7.9], [3.33, 5.31, 3.03], [8.76, 8.08, 7.66], [1.53, 9.58, 10.58], [0.94, 3.12, 2.77], [0.09, 7.87, 5.98], [2.1, 6.13, 7.78], [9.85, 10.3, 6.48], [0.51, 5.26, 5.87], [7.44, 1.2, 3.3]], "Si": [[6.81, 5.91, 8.39], [8.12, 8.58, 9.13], [6.22, 4.63, 6.11], [4.82, 3.86, 8.78], [1.06, 0.18, 3.4], [8.47, 4.1, 1.95], [7.0, 0.86, 9.0], [7.12, 6.43, 0.53], [8.57, 0.03, 2.98], [4.84, 8.1, 1.85], [3.1, 1.45, 8.22], [9.28, 6.73, 2.71], [2.25, 6.68, 9.28], [6.58, 2.61, 3.56], [4.73, 9.3, 4.63], [10.67, 6.53, 5.0], [0.43, 8.59, 9.8], [4.41, 4.2, 3.52], [10.11, 2.37, 2.92], [4.13, 1.53, 4.85], [9.07, 8.67, 1.2], [2.46, 3.78, 10.21], [10.09, 8.84, 7.1], [3.15, 9.44, 10.25], [4.82, 2.61, 0.98], [7.27, 3.54, 10.03], [4.43, 6.48, 10.16], [2.42, 2.46, 2.47], [3.81, 0.13, 2.14]]}}, "density": {"method": "The volume that VASP's r²SCAN+rVV10 gave after the learned potential's quench.", "known_error": "It was 4% from the measured density (root mean square) in 45 oxide glasses and dense films.", "g_per_cm3": 3.82}, "thermal_conductivity": {"method": "Calculated by the harmonic theory of Allen and Feldman, in r²SCAN+rVV10 without spin, by our plane-wave PAW DFT code. That relaxed the cell's atoms again at its volume, to 0.003 eV/Å, and found its force constants by perturbation theory, at 500 eV and Γ. They were interpolated to 4×4×4 wavevectors, with the long-ranged forces of the Born charges. A mode's diffusivity sums its couplings to the others by the heat flux, and we gave that sum's delta function a Gaussian's standard deviation of 1.6 meV, which is four spacings of the lower half of the modes. The modes have Bose–Einstein statistics, and the structure is frozen at every temperature. Anharmonicity, the long free paths of sound waves, any electrons' heat and a film's interfaces are left out.", "known_error": "It usually reads low, and it failed its check on films. For about 55 bulk oxide glasses at room temperature, it gave a median 0.8 of the measured value, and 0.65 to 1.1 for eight in ten. About a quarter of those were measured as diffusivities, which we multiplied by our own heat capacities. For 19 oxide and nitride films the median was 0.8 too, but that range was 0.5 to 1.6, and it predicted the changes between one laboratory's films no better than assuming none. In–Zn and In–Ga–Zn oxides read 0.45 to 0.75, and no oxide of Hf or Zr could be checked. Other temperatures are nearly unchecked, and the cold values can be much lower still, as Si₃N₄'s was at 100 K.", "at_300_k_w_per_m_k": 0.877, "along_x_y_and_z_at_300_k_w_per_m_k": [0.796, 0.892, 0.941], "by_temperature_w_per_m_k": {"100 K": 0.343, "150 K": 0.533, "200 K": 0.681, "250 K": 0.792, "300 K": 0.877, "400 K": 0.991, "500 K": 1.06, "600 K": 1.11}}, "dielectric_response": {"method": "Perturbation theory in r²SCAN+rVV10 by our DFT code, on a shifted 2×2×2 mesh, with the ions' part from the harmonic modes at Γ. One soft mode can dominate that part in a cell.", "known_error": "These weren't themselves checked against measurements. In 356 oxide cells both constants were a median 2% above those of a method in VASP, whose static constant erred by about 25% against measured oxides. That one was 1.6 to 1.8 times too high for five of nine films with much La or Zr, and only 0.4 to 0.6 of the four highest measured constants, those of Nb₂O₅, SrTa₂O₆, LaLuO₃ and a bismuth borate.", "electronic_dielectric_constant": 4.01, "static_dielectric_constant": 11.9, "mean_born_charges_e": {"B": 2.11, "La": 4.05, "N": -2.48, "O": -2.15, "Si": 3.25}}, "run_times": ["r²SCAN+rVV10 relaxation, perturbation theory with a field and Allen–Feldman sums in our DFT code (98 atoms): 393 s on 16 vCPUs (AMD EPYC)."]}